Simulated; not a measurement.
{"formula": "SrTiIrO6", "space_group": "P312", "property": "phonon spectrum", "method": {"name": "harmonic phonons by finite displacements in r²SCAN", "program": "The DFT code for the forces and phonopy 4.13 for the interpolation, with our own scripts for the force constants and sums", "known_error": "In our tests of r²SCAN on magnetic insulators, mostly with a U, the highest optical frequency at Γ, without any longitudinal shift, was typically 1% from the measured one and at worst 35% (17 crystals), and the entropy, which lacks the spins' part, up to 22% too low (4)."}, "notes": ["The force constants are from frozen waves at 6 distinct wavevectors, on a superlattice that is at least 10 Å across.", "Its magnetic state has less symmetry than its space group, as has any distortion that comes with it, which can split modes, and where it makes two kinds of one named point, the softer is listed.", "The LO–TO splitting is from Born charges and ε∞ found by perturbation theory with PBEsol+U, on the crystal as relaxed in PBEsol+U, with a U of 2.5 eV on Ir, so the longitudinal modes and the highest frequency are less sure than the rest.", "The sums over the modes are given whether or not the crystal survives to each temperature, and leave out anharmonicity, thermal expansion and the spins' part.", "An instability between the calculated wavevectors could be missed, as could a weak one to a uniform strain.", "The Debye temperature is that of a Debye spectrum with the same mean frequency, and can lie far from the usual one, which rests on the sound waves.", "Wavevectors q are in the reciprocal axes of the conventional cell.", "The values leave out spin–orbit coupling.", "The remaining notes are on the crystal's structure and ground state.", "With spin–orbit coupling a gap in r²SCAN is usually too narrow, so it needn't be nearer the real one than the gap without.", "The magnetic orders were compared without spin–orbit coupling, which is strong on Ir, and can change which is lowest.", "r²SCAN can choose the wrong magnetic order, or give one to a crystal that really has none."], "caution": "Some of these results are doubtful; see the notes after them.", "values": {"has_imaginary_modes": null, "highest_frequency_cm-1": 715, "optical_frequencies_at_gamma_cm-1": [9, 123, 124, 136, 198, 202, 244, 250, 252, 286, 301, 302, 396, 400, 435, 466, 466, 570, 571, 613, 637, 638, 647, 715], "frequencies_at_zone_boundary_cm-1": {"A": [12, 62, 62, 97, 106, 107, 182, 183, 187, 247, 253, 255, 271, 305, 307, 401, 404, 444, 468, 468, 579, 580, 626, 628, 646, 693, 709], "L": [40, 61, 105, 110, 124, 138, 166, 186, 215, 223, 250, 274, 275, 283, 341, 405, 440, 446, 478, 550, 586, 589, 613, 625, 657, 671, 690], "M": [51, 77, 96, 103, 122, 144, 166, 192, 203, 225, 258, 271, 278, 285, 332, 408, 437, 457, 473, 563, 565, 595, 614, 641, 642, 694, 703]}, "dispersion_cm-1": {"(ζ, 0, 0)": {"ζ = 0": [0, 0, 0, 10, 123, 128, 136, 199, 202, 244, 251, 286, 301, 302, 324, 399, 435, 464, 466, 547, 571, 608, 613, 638, 647, 657, 715], "ζ = 1/4*": [43, 52, 80, 103, 116, 128, 137, 192, 213, 228, 264, 271, 290, 292, 327, 402, 434, 461, 474, 553, 567, 605, 612, 640, 645, 674, 712], "ζ = 1/2": [51, 77, 96, 103, 122, 144, 166, 192, 203, 225, 258, 271, 278, 285, 332, 408, 437, 457, 473, 563, 565, 595, 614, 641, 642, 694, 703]}, "(ζ, ζ, 0)": {"ζ = 0": [0, 0, 0, 9, 123, 128, 136, 198, 203, 244, 251, 286, 301, 302, 327, 397, 435, 463, 466, 546, 570, 610, 613, 637, 647, 657, 715], "ζ = 1/3*": [78, 82, 98, 113, 120, 141, 180, 197, 215, 222, 259, 266, 267, 298, 333, 404, 433, 450, 466, 552, 583, 591, 601, 630, 672, 691, 695], "ζ = 1/2": [51, 77, 96, 103, 122, 144, 166, 192, 203, 225, 258, 271, 278, 285, 332, 408, 437, 457, 473, 563, 565, 595, 614, 641, 642, 694, 703]}, "(0, 0, ζ)": {"ζ = 0": [0, 0, 0, 10, 123, 124, 169, 198, 202, 250, 252, 252, 286, 301, 302, 396, 400, 442, 466, 466, 570, 571, 637, 638, 647, 672, 715], "ζ = 1/4*": [10, 38, 41, 68, 116, 117, 176, 190, 195, 248, 251, 254, 280, 302, 305, 398, 403, 443, 467, 468, 573, 576, 632, 634, 646, 682, 713], "ζ = 1/2": [12, 62, 62, 97, 106, 107, 182, 183, 187, 247, 253, 255, 271, 305, 307, 401, 404, 444, 468, 468, 579, 580, 626, 628, 646, 693, 709]}}, "density_of_states": {"bin_width_cm-1": 40, "percent_of_modes": [1, 7, 9, 7, 6, 7, 10, 6, 3, 0, 7, 7, 1, 3, 7, 8, 6, 5]}, "mean_frequency_cm-1": 353, "mean_frequency_by_element_cm-1": {"Sr": 122, "Ti": 257, "Ir": 186, "O": 435}, "debye_temperature_of_the_mean_frequency_K": 677, "widest_gap_cm-1": 55, "branch_groups": [{"branches": 15, "range_cm-1": [0, 341], "kinetic_energy_percent": {"O": 46, "Sr": 20, "Ir": 17, "Ti": 17}}, {"branches": 12, "range_cm-1": [396, 715], "kinetic_energy_percent": {"O": 93}}], "zero_point_energy_meV_per_atom": 65.6, "vibrational_free_energy_meV_per_atom": {"50 K": 65, "100 K": 63, "200 K": 53, "298 K": 34, "600 K": -57, "1000 K": -233}, "vibrational_entropy_J_per_K_mol_atoms": {"50 K": 2.1, "100 K": 6.2, "200 K": 14.2, "298 K": 21.1, "600 K": 36.0, "1000 K": 48.2}, "isochoric_heat_capacity_J_per_K_mol_atoms": {"50 K": 3.7, "100 K": 8.4, "200 K": 15.2, "298 K": 19.0, "600 K": 23.1, "1000 K": 24.2}, "isochoric_specific_heat_at_298_K_J_per_g_K": 0.404, "mean_on_site_force_constant_N_per_m": {"Sr": 92, "Ti": 254, "Ir": 725, "O": 211}, "rms_displacement_along_one_axis_at_298_K_Å": null, "rms_displacement_along_one_axis_at_0_K_Å": null, "rms_displacement_by_axis_at_298_K_Å": null}, "structure": {"cell": {"a": 5.158, "c": 5.371}, "sites": [["Sr", "1a", 0, 0, 0], ["Ti", "1d", "1/3", "2/3", 0.5], ["Ir", "1f", "2/3", "1/3", 0.5], ["O", "6l", 0.3787, 0.0051, 0.6996]], "relaxed_in": "r²SCAN", "starting_structure": "a calculated one from the Alexandria database"}, "ground_state": {"method": "r²SCAN", "program": "dft", "energy_above_hull_meV_per_atom": 39, "magnetic_order": "antiferromagnetic", "kind_of_order_is_decided_in_this_method": false}, "notes_on_the_results": {"notes": ["No mode is imaginary at the wavevectors that were calculated. Between them the interpolation dips to 12i cm⁻¹ in a few modes, which is probably its own error. Calculated directly at q = (1/8, 0, 0), where it gave 7i, the lowest mode is 19 cm⁻¹.", "The mode of 9 cm⁻¹ at Γ is within the calculation's noise of zero, and so might be imaginary.", "The optical frequencies at Γ are without the shift of the longitudinal modes, which takes none above the highest.", "The zone's boundary is listed only where a wave doubles the cell. The softest mode there has 53% of its kinetic energy on Ir and 45% on Ti, and moves the atoms mostly along c. Ti moves furthest.", "The displacements are unsettled and may be far off, and the sums at 50 to 200 K are less sure than the rest, since they rest on the longest waves, which the interpolation makes too soft.", "The forces are those of its calculated antiferromagnetic order at 0 K.", "The dispersion's lines are in the reciprocal axes of the conventional cell, and run from Γ up to the wave that doubles the primitive cell. A point with * is interpolated, which is least sure for the lowest branches, and can make a real mode imaginary. At ζ = 0 the longitudinal modes have their shift for that direction. The moments make some equivalent directions unlike. Each line is only one of those, and its indices don't say which. Here the interpolation may well make the lowest modes too soft.", "The remaining notes are on the crystal's structure and ground state.", "The magnetic order is undecided, since the states that were compared may fill their orbitals differently.", "Without a U, the gap in r²SCAN of a compound with moments on an open d shell can be several times too narrow."]}, "run_times": {"this_property": ["r²SCAN single point, 144 runs (spin-polarised): from 35 s (18 atoms, 240 k-points) to 5.9 min (144 atoms, 28 k-points) on 16 vCPUs (AMD EPYC), summing to 3.9 h.", "PBEsol+U single point (18 atoms, 36 k-points, spin-polarised): 15 s on 4 vCPUs (AMD EPYC).", "PBEsol+U single point, 2 runs (18 atoms, spin-polarised): 14 s (175 k-points) and 18 s (192 k-points) on 16 vCPUs (AMD EPYC).", "PBEsol+U relaxation (18 atoms, 90 k-points, spin-polarised, 5 steps): 22 s on 16 vCPUs (AMD EPYC).", "PBEsol+U single point with band energies, 2 runs (18 atoms, 175 k-points, spin-polarised): 16 s (bands at 16 k-points) and 40 s (bands at 162 k-points) on 16 vCPUs (AMD EPYC).", "PBEsol+U DFPT permittivity and Born charges with their ground state (18 atoms, 175 k-points, further k-points of its own for the field's response, spin-polarised): 67 s on 16 vCPUs (AMD EPYC).", "phonopy, phonon spectrum and thermal properties from given force constants (9 atoms): 4 s on 4 vCPUs (AMD EPYC).", "phonopy, phonon density of states from given force constants (9 atoms): 3 s on 4 vCPUs (AMD EPYC).", "phonopy, phonon dispersion from given force constants (9 atoms): 2 s on 4 vCPUs (AMD EPYC).", "Together these used 63 vCPU-hours."]}}